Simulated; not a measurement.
{"material": "amorphous Hf₅₆Si₃₀Al₁₄ oxide", "family": "amorphous high-κ oxides", "design": {"base": "Hf", "second": "Si", "second_percent": 30, "third": "Al", "third_percent": 14, "fourth": null, "fourth_percent": 0, "nitrogen": 0}, "nominal_atomic_percent": {"Al": 4.78, "Hf": 19.11, "O": 65.87, "Si": 10.24}, "method": "One cell of this glass, which learned potentials quenched from the melt and DFT then relaxed. One cell's values scatter about the glass's. Springs kept the hot anions from pairing. So fast a quench leaves more disorder than a real glass has, and the composition may really crystallise or unmix. VASP then calculated the cells in r²SCAN+rVV10 at one k-point, without spin. A cell counts as relaxed if no force is over 0.15 eV/Å. A learned potential proposes how the ions follow a strain or a field, and directions in which it slides are pinned. That can leave one cell's modulus a fifth too high. The moduli are Voigt's averages, an upper bound. Neighbours are counted within 1.32 times the cation's usual distance to its three nearest anions, and their means are over the cations. The mean bond length averages each kind of bond's median. The formation energy is from the elements' crystals and molecules, whose runs had their own cutoff and k-meshes, with no correction. The electrons' responses are plain r²SCAN's. The spectrum is of independent electrons on a finer mesh, with the empty bands raised by HSE06's shift. Tauc's line is fitted where α is 30,000 to 200,000 per cm, and no gap is given where it ends well below the cells' lowest transitions. The index is at 633 nm, from ε∞ in a finite field, with that spectrum's dispersion.", "check_against_measurements": {"summary": "Against measurements on dense films and bulk glasses of oxides and oxynitrides, this method's mean error, and its root-mean-square error in a change, were: density 1% low and 5% (45 cases); Young's modulus 18% low and 21% (29 cases); index 1% high and 3% (34 cases); dielectric constant κ 3% low and 37% (76 cases); Tauc gap 13% low and 23% (31 cases, and 1 with no value). Over amorphous materials of all sorts, they were 1% high and 2% for 50 bond lengths, and 1% high and 13% for 53 coordination numbers. No formation energy or thermal conductivity was compared.", "properties": {"density": {"bar": "met", "least_change_taken_as_resolved": "12%"}, "Young's modulus": {"bar": "missed, with an error in a change of 21% (23% among films), against a bar of 11% and 64% for predicting no change", "least_change_taken_as_resolved": "26%"}, "refractive index": {"bar": "missed, with an error in a change of 4.1% among films, against a bar of 3.5% and 19% for predicting no change", "least_change_taken_as_resolved": "7%"}, "dielectric constant κ": {"bar": "missed, with an error in a change of 37% (45% among films), against a bar of 15% and 90% for predicting no change", "least_change_taken_as_resolved": "57%"}, "Tauc gap": {"bar": "missed, with an error in a change of 23%, against a bar of 9% and 39% for predicting no change", "least_change_taken_as_resolved": "26%"}, "mean bond length": {"bar": "missed, with an error in a change of 2.7% among films, against a bar of 2% and 22% for predicting no change", "least_change_taken_as_resolved": "4%"}, "mean coordination number": {"bar": "missed, with an error in a change of 13% (15% among films), against a bar of 10% and 69% for predicting no change", "least_change_taken_as_resolved": "17%"}}}, "atoms_in_the_cell": {"Al": 4, "Hf": 19, "O": 66, "Si": 11}, "density_g_per_cm3": 6.147, "youngs_modulus_gpa": 104.527, "mean_coordination": 5.118, "mean_bond_length_angstrom": 1.945, "formation_energy_ev_per_atom": -3.381, "static_dielectric_constant": 10.408, "refractive_index": 1.815, "tauc_gap_ev": 5.601, "bulk_modulus_gpa": 78.672, "shear_modulus_gpa": 40.877, "electronic_dielectric_constant": 3.222, "hse06_gap_between_levels_at_gamma_ev": 5.307, "failures": [], "structure_from_the_learned_potential": {"cubic_cell_side_angstrom": 10.994, "positions_angstrom": {"Al": [[6.109, 1.54, 8.931], [9.02, 4.9, 0.72], [0.32, 5.295, 2.639], [8.372, 10.604, 9.716]], "Hf": [[6.23, 8.506, 8.209], [4.093, 1.659, 5.244], [9.827, 8.327, 2.482], [7.132, 7.733, 0.351], [4.867, 9.954, 0.117], [6.627, 10.381, 3.262], [2.414, 1.327, 0.614], [3.603, 0.074, 8.034], [5.213, 5.56, 5.687], [2.825, 6.512, 3.703], [7.288, 0.45, 6.418], [0.702, 1.929, 6.25], [7.904, 1.852, 1.203], [1.868, 9.848, 2.959], [4.519, 6.275, 9.968], [6.033, 5.502, 2.399], [3.79, 9.055, 5.383], [1.045, 6.962, 0.287], [7.37, 7.935, 5.213]], "O": [[2.687, 1.349, 6.805], [7.441, 9.347, 6.827], [3.152, 10.405, 1.101], [1.955, 2.254, 4.614], [8.703, 10.887, 5.135], [0.499, 2.355, 8.175], [5.428, 4.571, 10.381], [8.182, 2.24, 6.515], [3.284, 8.422, 3.237], [6.739, 4.326, 5.826], [3.637, 7.031, 5.543], [1.199, 5.571, 4.52], [7.478, 0.544, 8.491], [10.806, 3.643, 5.671], [5.285, 6.729, 1.015], [1.431, 0.999, 2.363], [5.682, 9.131, 4.551], [1.492, 8.948, 4.865], [10.958, 5.962, 6.946], [8.078, 8.863, 3.477], [8.765, 0.604, 0.057], [6.511, 6.956, 9.556], [4.333, 2.461, 3.494], [1.952, 4.483, 6.838], [4.788, 9.551, 7.229], [6.225, 3.489, 2.016], [3.049, 3.215, 8.767], [6.687, 2.336, 10.497], [8.183, 4.574, 10.217], [10.532, 1.61, 4.067], [6.652, 3.357, 8.33], [2.409, 9.687, 7.044], [4.222, 3.644, 6.202], [10.619, 10.114, 3.328], [5.245, 1.208, 7.294], [0.258, 0.014, 6.1], [4.244, 5.493, 7.949], [0.02, 8.603, 7.126], [8.849, 6.849, 5.801], [0.668, 3.585, 2.624], [8.987, 8.288, 0.725], [2.291, 0.812, 9.526], [5.939, 0.918, 1.9], [0.406, 7.918, 9.694], [4.35, 5.264, 3.669], [10.658, 5.559, 0.763], [1.82, 6.084, 2.058], [8.686, 4.771, 7.495], [6.139, 7.091, 6.71], [6.171, 9.288, 1.51], [2.651, 6.272, 10.447], [8.386, 0.566, 2.795], [3.978, 2.373, 0.935], [3.342, 10.836, 4.43], [9.012, 3.367, 1.535], [4.901, 0.413, 9.727], [9.687, 9.815, 8.998], [6.997, 9.438, 9.995], [10.163, 6.558, 3.104], [1.317, 2.73, 10.732], [6.487, 6.41, 4.144], [9.203, 7.251, 8.393], [7.766, 6.009, 1.437], [0.839, 8.584, 1.685], [6.009, 0.733, 4.821], [4.475, 8.527, 9.833]], "Si": [[0.907, 2.231, 3.368], [5.079, 2.332, 2.111], [10.343, 8.433, 8.603], [0.692, 4.95, 5.945], [3.372, 4.188, 7.503], [1.691, 2.378, 9.211], [7.64, 3.675, 6.96], [9.609, 0.281, 3.875], [0.951, 9.578, 6.29], [6.793, 3.891, 9.921], [9.38, 6.191, 7.159]]}}, "structure_relaxed_by_dft": {"cubic_cell_side_angstrom": 10.953, "positions_angstrom": {"Al": [[6.061, 1.545, 8.891], [8.988, 4.885, 0.721], [0.317, 5.294, 2.631], [8.335, 10.578, 9.69]], "Hf": [[6.225, 8.473, 8.174], [4.07, 1.658, 5.22], [9.817, 8.315, 2.45], [7.106, 7.705, 0.365], [4.871, 9.932, 0.123], [6.612, 10.339, 3.25], [2.38, 1.32, 0.615], [3.567, 0.071, 8.009], [5.206, 5.534, 5.665], [2.821, 6.487, 3.691], [7.241, 0.428, 6.404], [0.678, 1.936, 6.229], [7.88, 1.859, 1.208], [1.881, 9.825, 2.94], [4.503, 6.258, 9.936], [6.01, 5.465, 2.39], [3.786, 9.012, 5.366], [1.044, 6.937, 0.274], [7.372, 7.899, 5.185]], "O": [[2.656, 1.343, 6.782], [7.444, 9.301, 6.808], [3.146, 10.374, 1.104], [1.95, 2.273, 4.608], [8.65, 10.824, 5.11], [0.466, 2.361, 8.15], [5.406, 4.548, 10.348], [8.173, 2.202, 6.495], [3.296, 8.39, 3.23], [6.73, 4.289, 5.785], [3.633, 6.995, 5.53], [1.188, 5.576, 4.512], [7.424, 0.535, 8.466], [10.738, 3.65, 5.639], [5.254, 6.692, 1.019], [1.429, 1.005, 2.374], [5.683, 9.091, 4.553], [1.483, 8.893, 4.828], [10.937, 5.936, 6.973], [8.069, 8.828, 3.457], [8.757, 0.616, 0.063], [6.492, 6.932, 9.527], [4.303, 2.44, 3.457], [1.943, 4.426, 6.799], [4.787, 9.527, 7.196], [6.217, 3.454, 1.997], [3.038, 3.187, 8.738], [6.665, 2.317, 10.46], [8.16, 4.558, 10.177], [10.483, 1.627, 4.066], [6.623, 3.333, 8.29], [2.394, 9.638, 7.007], [4.216, 3.629, 6.175], [10.593, 10.096, 3.31], [5.209, 1.206, 7.254], [0.255, 0.014, 6.05], [4.234, 5.471, 7.922], [10.943, 8.567, 7.079], [8.831, 6.787, 5.78], [0.665, 3.591, 2.608], [8.966, 8.271, 0.696], [2.249, 0.8, 9.489], [5.902, 0.888, 1.861], [0.415, 7.907, 9.644], [4.342, 5.224, 3.651], [10.61, 5.556, 0.753], [1.818, 6.076, 2.045], [8.657, 4.737, 7.49], [6.128, 7.062, 6.69], [6.147, 9.229, 1.527], [2.633, 6.217, 10.391], [8.353, 0.576, 2.786], [3.958, 2.366, 0.895], [3.321, 10.792, 4.41], [8.991, 3.367, 1.555], [4.861, 0.426, 9.689], [9.644, 9.799, 8.957], [6.954, 9.425, 9.985], [10.12, 6.548, 3.099], [1.289, 2.731, 10.707], [6.478, 6.384, 4.125], [9.148, 7.227, 8.377], [7.738, 5.989, 1.44], [0.853, 8.558, 1.662], [5.979, 0.733, 4.79], [4.458, 8.495, 9.802]], "Si": [[0.902, 2.244, 3.363], [5.052, 2.31, 2.076], [10.293, 8.411, 8.567], [0.683, 4.942, 5.931], [3.363, 4.164, 7.48], [1.66, 2.374, 9.184], [7.628, 3.641, 6.928], [9.574, 0.289, 3.87], [0.937, 9.53, 6.247], [6.772, 3.872, 9.882], [9.352, 6.156, 7.156]]}}, "run_times": ["melt and quench on the learned potential PET-MAD-S 1.6 (with VASP's single points, to correct its pressure), 6 runs (97 to 102 atoms): 5,889 to 8,913 s each on 4 vCPUs (AMD EPYC).", "r²SCAN+rVV10 relaxation in VASP, 6 runs (97 to 102 atoms): 331 to 547 s each on 16 vCPUs (AMD EPYC).", "r²SCAN response to a field in VASP, 4 runs (97 to 102 atoms): 1,306 to 2,031 s each on 16 vCPUs (AMD EPYC).", "r²SCAN+rVV10 force constants in VASP, 4 runs (97 to 102 atoms): 529 to 1,986 s each on 16 vCPUs (AMD EPYC).", "r²SCAN+rVV10 elastic constants in VASP, 6 runs (97 to 102 atoms): 868 to 1,475 s each on 16 vCPUs (AMD EPYC).", "HSE06 levels in VASP, 4 runs (97 to 102 atoms): 157 to 208 s each on 16 vCPUs (AMD EPYC, Intel Xeon).", "r²SCAN optical spectrum in VASP, 4 runs (97 to 102 atoms): 437 to 633 s each on 16 vCPUs (AMD EPYC, Intel Xeon)."]}